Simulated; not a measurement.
{"material": "amorphous Fe₈₀P₂₀", "nominal_atomic_percent": {"Fe": 80.0, "P": 20.0}, "how_its_cells_were_made": "The learned potential PET-OMat-S 1.0 cooled 4 melts of about 100 atoms (starting temperature 1500 to 1600 K) at 16 to 17 K/ps, with its pressure corrected to DFT's, to 45% of their starting temperature, and then to 300 K in a few ps. VASP, in r²SCAN at one k-point, with collinear spin from a ferromagnetic start, then relaxed each glass's atoms and volume at 0 K. So fast a quench leaves more disorder than a real glass has, and the composition may really crystallise or unmix.", "cell": "Number 1 of 4. One cell's values scatter about the glass's.", "atoms_in_the_cell": {"Fe": 80, "P": 20}, "structure": {"method": "A learned potential's quench, relaxed in r²SCAN by VASP.", "cubic_cell_side_angstrom": 10.605, "positions_angstrom": {"Fe": [[1.57, 8.39, 9.5], [4.4, 4.68, 9.93], [8.14, 7.43, 6.11], [5.92, 5.11, 8.2], [0.74, 3.03, 5.17], [6.15, 7.09, 2.33], [5.38, 6.89, 10.46], [4.15, 0.71, 8.45], [9.23, 1.69, 4.61], [7.19, 10.12, 5.49], [2.32, 2.33, 7.27], [5.0, 9.29, 6.39], [4.0, 3.4, 1.24], [8.41, 8.99, 1.91], [3.08, 4.76, 7.86], [10.26, 4.66, 3.56], [3.03, 7.5, 6.01], [4.81, 1.15, 5.87], [6.23, 8.98, 0.72], [1.41, 4.14, 9.56], [1.19, 6.35, 7.94], [4.62, 5.42, 6.12], [6.54, 2.94, 1.76], [7.11, 4.91, 10.2], [9.82, 5.49, 5.87], [7.24, 7.16, 8.61], [1.39, 6.63, 3.6], [1.16, 8.98, 7.24], [0.22, 9.36, 2.53], [5.6, 9.64, 3.26], [10.13, 8.74, 0.18], [8.76, 0.88, 7.1], [0.5, 0.82, 6.52], [4.98, 2.99, 7.63], [3.6, 5.97, 1.94], [10.1, 10.15, 8.64], [8.97, 5.26, 8.41], [2.39, 4.04, 3.34], [7.68, 3.63, 4.1], [9.23, 3.25, 6.48], [7.09, 2.06, 5.92], [8.21, 7.13, 0.13], [1.77, 0.38, 8.87], [4.98, 0.84, 1.58], [9.71, 7.72, 8.28], [5.82, 2.59, 9.95], [1.47, 9.21, 4.65], [3.66, 9.62, 10.43], [5.0, 2.27, 3.59], [7.55, 3.06, 8.22], [2.3, 1.5, 0.41], [5.58, 4.89, 3.56], [2.8, 10.53, 6.53], [2.93, 10.17, 2.37], [2.69, 6.28, 10.26], [1.23, 5.03, 1.44], [10.06, 0.67, 0.46], [7.88, 4.98, 1.97], [1.8, 5.22, 5.66], [9.81, 7.78, 4.06], [9.93, 6.73, 1.95], [7.06, 1.05, 3.49], [5.61, 8.96, 8.73], [5.73, 7.29, 4.75], [4.09, 7.01, 8.36], [3.39, 3.4, 5.45], [9.05, 2.71, 2.26], [8.59, 3.02, 10.54], [1.74, 7.79, 1.41], [0.78, 2.3, 2.69], [6.47, 0.64, 7.83], [7.45, 0.79, 0.99], [9.72, 9.43, 5.97], [8.03, 6.13, 3.97], [10.36, 2.28, 8.67], [7.98, 9.53, 9.82], [3.63, 8.0, 3.59], [2.48, 1.31, 4.56], [0.24, 6.47, 10.18], [7.29, 5.03, 6.19]], "P": [[9.35, 5.07, 0.28], [3.73, 10.01, 4.55], [7.57, 8.44, 3.96], [3.3, 9.11, 8.17], [3.54, 5.86, 4.25], [5.63, 3.54, 5.41], [5.83, 7.11, 6.91], [9.17, 0.47, 2.6], [5.62, 5.04, 1.26], [8.41, 1.15, 9.38], [1.42, 10.04, 0.57], [0.57, 7.34, 5.84], [7.94, 9.25, 7.54], [0.43, 0.52, 4.23], [5.7, 0.22, 10.09], [3.02, 1.86, 2.49], [4.2, 8.22, 1.5], [0.59, 4.14, 7.37], [0.3, 2.82, 0.5], [3.36, 2.73, 9.42]]}}, "density": {"method": "The volume that VASP's r²SCAN gave after the learned potential's quench.", "known_error": "Against 31 measured amorphous metals it was 3% high on average, and its root-mean-square error in a change was 9%.", "g_per_cm3": 7.08}}